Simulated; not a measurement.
{"formula": "LiNbO3", "space_group": "R-3c", "property": "phonon spectrum", "method": {"name": "harmonic phonons by finite displacements in r²SCAN", "program": "Our DFT code for the forces and phonopy 4.13 for the interpolation, with our own scripts for the force constants and sums", "known_error": "In our tests of r²SCAN, 11 of 136 crystals with a measured structure had an imaginary mode, and in 7 crystals whose lowest mode was at 20i to 73i cm⁻¹, VASP's lay within 9 cm⁻¹ of it."}, "notes": ["The force constants are from frozen waves at 4 distinct wavevectors, on a superlattice that is at least 10 Å across.", "The LO–TO splitting is from Born charges and ε∞ found by perturbation theory in our DFT code with r²SCAN.", "The zone's boundary is listed only where a wave doubles the cell.", "The dispersion's lines are in the reciprocal axes of the conventional cell, and run from Γ up to the wave that doubles the primitive cell. A point with * is interpolated, which is least sure for the lowest branches, and can make a real mode imaginary. At ζ = 0 the longitudinal modes have their shift for that direction.", "A negative frequency is an imaginary one.", "Wavevectors q are in the reciprocal axes of the conventional cell.", "The remaining notes are on the crystal's structure and ground state.", "The gap in r²SCAN is typically 20 to 30% too narrow, by our tests."], "caution": "Some of these results are doubtful; see the notes after them.", "values": {"has_imaginary_modes": true, "most_imaginary_frequency_cm-1": -215, "most_imaginary_at": "Γ", "highest_frequency_cm-1": 883, "optical_frequencies_at_gamma_cm-1": [-215, -118, -118, -100, 50, 184, 184, 195, 195, 288, 384, 384, 389, 424, 425, 426, 426, 439, 439, 470, 487, 487, 518, 518, 560, 560, 883], "frequencies_at_zone_boundary_cm-1": {"q = (0, 1/2, 1)": [-139, -108, -92, -66, -59, 104, 140, 216, 227, 230, 239, 265, 293, 308, 351, 357, 414, 426, 438, 450, 457, 464, 466, 492, 495, 510, 536, 570, 830, 853], "q = (1/2, 0, 1/2)": [-129, -129, 136, 136, 164, 164, 171, 171, 213, 213, 259, 259, 353, 353, 362, 362, 396, 396, 432, 432, 461, 461, 505, 505, 512, 512, 538, 538, 855, 855], "q = (0, 0, 3/2)": [-80, -80, 143, 143, 143, 143, 240, 240, 240, 240, 241, 241, 333, 333, 396, 396, 396, 396, 455, 455, 455, 455, 456, 456, 536, 536, 536, 536, 857, 857]}, "dispersion_cm-1": {"(ζ, 0, 0)": {"ζ = 0": [-215, -118, -100, 0, 0, 0, 50, 184, 184, 193, 195, 285, 288, 384, 389, 411, 424, 425, 426, 426, 439, 470, 487, 487, 492, 518, 560, 560, 840, 883], "ζ = 3/4*": [-109, -97, 60, 132, 145, 155, 167, 204, 206, 220, 264, 281, 292, 347, 353, 392, 400, 417, 429, 449, 451, 462, 481, 488, 497, 529, 544, 548, 848, 858], "ζ = 3/2": [-139, -108, -92, -66, -59, 104, 140, 216, 227, 230, 239, 265, 293, 308, 351, 357, 414, 426, 438, 450, 457, 464, 466, 492, 495, 510, 536, 570, 830, 853]}, "(ζ, ζ, 0)": {"ζ = 0": [-215, -118, -100, 0, 0, 0, 50, 184, 184, 193, 195, 285, 288, 384, 389, 411, 424, 425, 426, 426, 439, 470, 487, 487, 492, 518, 560, 560, 840, 883], "ζ = 1/3*": [-134, -112, -59, 115, 135, 157, 164, 195, 216, 221, 231, 270, 304, 335, 357, 385, 407, 412, 430, 431, 447, 454, 488, 495, 516, 520, 536, 538, 849, 849], "ζ = 1/2": [-139, -108, -92, -66, -59, 104, 140, 216, 227, 230, 239, 265, 293, 308, 351, 357, 414, 426, 438, 450, 457, 464, 466, 492, 495, 510, 536, 570, 830, 853]}, "(0, 0, ζ)": {"ζ = 0": [-118, -118, -100, -80, 0, 0, 0, 184, 184, 195, 195, 288, 365, 384, 384, 389, 424, 425, 426, 426, 439, 439, 487, 487, 518, 518, 560, 560, 836, 883], "ζ = 3/4*": [-101, -66, 78, 78, 106, 106, 145, 189, 189, 238, 238, 279, 335, 367, 367, 376, 425, 428, 428, 442, 442, 456, 473, 473, 511, 511, 566, 566, 841, 876], "ζ = 3/2": [-80, -80, 143, 143, 143, 143, 240, 240, 240, 240, 241, 241, 333, 333, 396, 396, 396, 396, 455, 455, 455, 455, 456, 456, 536, 536, 536, 536, 857, 857]}}, "density_of_states": {"bin_width_cm-1": 50, "percent_of_modes": [1, 3, 7, 8, 9, 7, 4, 7, 14, 13, 10, 3, 0, 0, 0, 0, 3, 3], "percent_imaginary": 8.6}, "mean_frequency_cm-1": null, "zero_point_energy_meV_per_atom": null, "vibrational_entropy_J_per_K_mol_atoms": null, "isochoric_heat_capacity_J_per_K_mol_atoms": null}, "measured": ["Measured on LiNbO3 (R-3): highest zone-centre phonon 738 cm⁻¹ (powder, Raman scattering)."], "structure": {"cell": {"a": 5.185, "c": 13.688}, "sites": [["Li", "6a", 0, 0, 0.25], ["Nb", "6b", 0, 0, 0], ["O", "18e", 0.3784, 0, 0.25]], "relaxed_in": "r²SCAN", "starting_structure": "a calculated one from the Materials Project"}, "ground_state": {"method": "r²SCAN", "program": "our DFT code", "energy_above_hull_meV_per_atom": 32, "magnetic_order": "none"}, "notes_on_the_results": {"notes": ["There are imaginary modes at 4 of the 4 wavevectors that were calculated. The lowest calculated mode is 215i cm⁻¹ at Γ. It has 57% of its kinetic energy on O, 27% on Li and 16% on Nb, and moves the atoms mostly along c. Li moves furthest. So the crystal would distort at 0 K, unless zero-point motion prevents it. Heat can make such a structure stable, which harmonic phonons can't show.", "The optical frequencies at Γ are without the shift of the longitudinal modes, which takes none above the highest.", "The sums over the modes don't count as values, since they need every mode to be real. With every imaginary mode, which is 8.6% of all, taken as a real one of the same size, the sums over the zone give a mean frequency of 358 cm⁻¹, a zero-point energy of 66.5 meV per atom, and at 298 K an entropy of 19.6 and a heat capacity of 19.1 J/(K·mol of atoms). The lowest gap in the spectrum runs from 574 to 830 cm⁻¹.", "The remaining notes are on the crystal's structure and ground state.", "The crystal lies 32 meV per atom above another structure of this formula, a measured one (COD 2101175) in space group R3c."]}, "run_times": {"this_property": ["Our DFT code, r²SCAN single point, 9 runs (10 atoms, 200 k-points): 6 to 15 s each on 4 vCPUs (AMD EPYC), summing to 1.8 min.", "Our DFT code, r²SCAN single point, 21 runs (20 atoms, 100 k-points): 6 to 19 s each on 16 vCPUs, summing to 3.3 min.", "Our DFT code, r²SCAN DFPT permittivity and Born charges with their ground state (10 atoms, 108 k-points, 108-point k-mesh for the density and further k-points of its own for the field's response): 13 s on 4 vCPUs (AMD EPYC).", "phonopy, phonon spectrum and thermal properties from given force constants (10 atoms): 3 s on 4 vCPUs (AMD EPYC).", "phonopy, phonon density of states from given force constants (10 atoms): 2 s on 4 vCPUs (AMD EPYC).", "phonopy, phonon dispersion from given force constants (10 atoms): 2 s on 4 vCPUs (AMD EPYC).", "Together these used 62 vCPU-minutes."]}}